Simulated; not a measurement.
{"formula": "YInSe3", "space_group": "R3m", "property": "phonon spectrum", "method": {"name": "harmonic phonons by finite displacements in r²SCAN+rVV10", "program": "The DFT code for the forces and phonopy 4.13 for the dynamical matrices, with our own scripts for the force constants, their interpolation and the sums", "known_error": "In our tests of r²SCAN on insulators without moments, the highest optical frequency at Γ, without any longitudinal shift, was typically 1.3% from the measured one (91 crystals) and the entropy at 298 K 1.2% (62), with nine in ten within about 6 and 4%, but one soft polar mode was 30% too low. Those tests had phonopy's usual interpolation, and not this one, which hasn't been tested against measurement. It's least sure for the softest sound waves, which it can make too stiff or too soft, and so for the displacements, above all in layers, chains or molecules."}, "notes": ["The force constants are from frozen waves at 4 distinct wavevectors, on a superlattice that is at least 8 Å across.", "The LO–TO splitting is from Born charges and ε∞ found by perturbation theory with r²SCAN.", "The optical frequencies at Γ are without the shift of the longitudinal modes.", "The sums over the modes are given whether or not the crystal survives to each temperature, and leave out anharmonicity and thermal expansion.", "An instability between the calculated wavevectors could be missed, as could a weak one to a uniform strain.", "The Debye temperature is that of a Debye spectrum with the same mean frequency, and can lie far from the usual one, which rests on the sound waves.", "Wavevectors q are in the reciprocal axes of the conventional cell."], "caution": "Some of these results are doubtful; see the notes after them.", "structure": {"cell": {"a": 4.138, "c": 28.933}, "sites": [["Y", "3a", 0, 0, 0], ["In", "3a", 0, 0, 0.1876], ["Se", "3a", 0, 0, 0.2752], ["Se", "3a", 0, 0, 0.4822], ["Se", "3a", 0, 0, 0.7157]], "relaxed_in": "r²SCAN+rVV10", "starting_structure": "a calculated one from the Open Quantum Materials Database"}, "values": {"has_imaginary_modes": false, "highest_frequency_cm-1": 267, "optical_frequencies_at_gamma_cm-1": [30, 30, 106, 114, 114, 169, 174, 174, 184, 184, 217, 249], "highest_longitudinal_frequency_at_gamma_cm-1": 267, "frequencies_at_zone_boundary_cm-1": {"q = (0, 0, 3/2)": [22, 22, 24, 24, 41, 96, 114, 114, 174, 175, 175, 183, 183, 222, 267], "q = (1/2, 0, 1/2)": [56, 59, 67, 81, 89, 115, 120, 146, 174, 180, 186, 186, 192, 222, 234], "q = (0, 1/2, 1)": [56, 57, 66, 81, 90, 121, 121, 146, 173, 182, 183, 186, 192, 217, 233]}, "dispersion_cm-1": {"(ζ, 0, 0)": {"ζ = 0": [0, 0, 0, 30, 32, 106, 115, 116, 169, 174, 182, 184, 217, 232, 249], "ζ = 3/8*": [54, 54, 66, 80, 90, 117, 119, 139, 174, 176, 183, 185, 198, 221, 235], "ζ = 3/4*": [41, 45, 58, 72, 84, 109, 113, 132, 169, 174, 185, 188, 207, 215, 242], "ζ = 9/8*": [31, 31, 40, 48, 54, 99, 113, 122, 171, 175, 184, 188, 198, 217, 257], "ζ = 3/2": [56, 57, 66, 81, 90, 121, 121, 146, 173, 182, 183, 186, 192, 217, 233]}, "(ζ, ζ, 0)": {"ζ = 0": [0, 0, 0, 30, 32, 106, 115, 116, 169, 174, 182, 184, 217, 232, 249], "ζ = 1/6*": [41, 58, 73, 76, 81, 108, 117, 132, 167, 178, 186, 192, 196, 221, 238], "ζ = 1/4*": [55, 65, 77, 93, 93, 116, 118, 139, 170, 180, 186, 192, 194, 210, 233], "ζ = 1/3*": [64, 65, 68, 98, 104, 122, 128, 133, 175, 178, 179, 195, 198, 199, 232], "ζ = 1/2": [56, 57, 66, 81, 90, 121, 121, 146, 173, 182, 183, 186, 192, 217, 233]}, "(0, 0, ζ)": {"ζ = 0": [0, 0, 0, 30, 30, 109, 115, 115, 170, 174, 174, 184, 184, 223, 267], "ζ = 3/8*": [7, 7, 14, 30, 30, 107, 114, 114, 171, 174, 174, 184, 184, 222, 267], "ζ = 3/4*": [13, 13, 27, 29, 29, 103, 114, 114, 172, 175, 175, 184, 184, 222, 267], "ζ = 9/8*": [19, 19, 27, 27, 37, 98, 114, 114, 174, 175, 175, 183, 183, 222, 267], "ζ = 3/2": [22, 22, 24, 24, 41, 96, 114, 114, 174, 175, 175, 183, 183, 222, 267]}}, "density_of_states": {"bin_width_cm-1": 20, "percent_of_modes": [0, 3, 10, 12, 8, 11, 8, 2, 13, 19, 7, 6, 2, 0]}, "mean_frequency_cm-1": 138, "mean_frequency_by_element_cm-1": {"Y": 147, "In": 124, "Se": 140}, "debye_temperature_of_the_mean_frequency_K": 265, "widest_gap_cm-1": 21, "branch_groups": [{"branches": 8, "range_cm-1": [0, 146], "kinetic_energy_percent": {"Se": 63, "In": 22, "Y": 16}}, {"branches": 7, "range_cm-1": [167, 267], "kinetic_energy_percent": {"Se": 57, "Y": 25, "In": 18}}], "zero_point_energy_meV_per_atom": 25.7, "vibrational_free_energy_meV_per_atom": {"50 K": 25, "100 K": 19, "200 K": -4, "298 K": -39, "600 K": -190, "1000 K": -450}, "vibrational_entropy_J_per_K_mol_atoms": {"50 K": 5.6, "100 K": 15.1, "200 K": 29.4, "298 K": 38.8, "600 K": 55.8, "1000 K": 68.5}, "isochoric_heat_capacity_J_per_K_mol_atoms": {"50 K": 9.5, "100 K": 17.8, "200 K": 22.7, "298 K": 23.9, "600 K": 24.7, "1000 K": 24.8}, "isochoric_specific_heat_at_298_K_J_per_g_K": 0.271, "mean_on_site_force_constant_N_per_m": {"Y": 133, "In": 137, "Se": 106}, "rms_displacement_along_one_axis_at_298_K_Å": {"Y": 0.101, "In": 0.114, "Se": 0.107}, "rms_displacement_along_one_axis_at_0_K_Å": {"Y": 0.041, "In": 0.042, "Se": 0.044}, "rms_displacement_by_axis_at_298_K_Å": {"Y": {"c": 0.118, "perpendicular to c": 0.091}, "In": {"c": 0.115, "perpendicular to c": 0.113}, "Se": {"c": 0.111, "perpendicular to c": 0.105}}}, "ground_state": {"method": "r²SCAN+rVV10", "program": "dft", "energy_above_hull_meV_per_atom": 26, "magnetic_order": "none"}, "notes_on_the_results": {"notes": ["For the interpolation, each force constant, apart from the dipoles' part, which is summed by Ewald's method, is shared among its pair's periodic images, with weights that fall as the seventh power of their distance, and the shares are then adjusted to meet Born and Huang's conditions of rotational invariance and zero stress. That leaves the modes at the superlattice's own wavevectors as they were calculated.", "The zone's boundary is listed only where a wave doubles the cell. The softest mode there has 47% of its kinetic energy on Se, 41% on In and 13% on Y, and moves the atoms mostly perpendicular to c.", "The displacements are rough, since they rest on long waves that slide layers, chains or molecules past one another.", "The dispersion's lines are in the reciprocal axes of the conventional cell, and run from Γ up to the wave that doubles the primitive cell. A point with * is interpolated, which is least sure for the lowest branches, and can make a real mode imaginary, or an imaginary one real. At ζ = 0 the longitudinal modes have their shift for that direction. On a superlattice under 10 Å across, a low mode with * can be off by half or more, as one was in our test of HfVGe.", "The remaining notes are on the crystal's structure and ground state.", "At its size, the gap in r²SCAN+rVV10 is typically 20 to 40% too narrow, by our tests, and can be under half the real one."]}, "run_times": {"this_property": ["r²SCAN+rVV10 single point, 11 runs (5 atoms, 200 k-points): 11 to 26 s each on 4 vCPUs (AMD EPYC), summing to 4.0 min.", "r²SCAN+rVV10 single point, 25 runs (10 atoms, 100 k-points): 9 to 16 s each on 16 vCPUs (AMD EPYC), summing to 5.2 min.", "r²SCAN DFPT permittivity and Born charges with their ground state (5 atoms, 200 k-points, 1,350-point k-mesh for the density and further k-points of its own for the field's response): 3.5 min on 4 vCPUs (Intel Xeon Platinum 8259CL).", "phonopy, phonon spectrum and thermal properties from given force constants (5 atoms): 2 s on 4 vCPUs (AMD EPYC).", "phonopy, phonon spectrum and thermal properties from given force constants (5 atoms): 4 s on 1 vCPU (Intel Xeon).", "phonopy, phonon density of states from given force constants (5 atoms): 1 s on 1 vCPU (Intel Xeon).", "phonopy, phonon dispersion from given force constants (5 atoms): 1 s on 1 vCPU (Intel Xeon).", "Together these used 1.9 vCPU-hours."]}}